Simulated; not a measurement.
{"formula": "Sn2Ta2O7", "space_group": "Fd-3m", "property": "a calculation that gave no result", "of": "the paramagnet's gap, local moments and mass enhancement, from its d electrons' repulsion", "method": {"name": "DFT+DMFT, starting from the crystal as relaxed in r²SCAN", "program": "Quantum ESPRESSO 7.5", "settings": {"double_counting": "following", "kelvin": 600, "anion_u": true}, "in_general": "Dynamical mean-field theory solves open d shells' density–density repulsion by quantum Monte Carlo, without magnetic order, spin–orbit coupling or correlations between atoms. It starts from DFT, with a fixed U lowering anions' p levels. U is from linear response (±0.5 eV), and J 70% of the atom's. Gaps are mostly within 1 eV of measurement (Fe₂O₃'s is nearly doubled), γ within about threefold. Some Mott insulators stay metallic. Its bands are r²SCAN's, or PBEsol's if that loop fails, lets a d count run away or loses a high spin. In our tests its gaps on r²SCAN's and PBEsol's bands differed by up to about 0.8 eV, either way. On r²SCAN's its γ was lower in 9 of 10 metals, typically by 15%, and so further below measurement in 8. On r²SCAN's bands over a third of the high-spin oxides of Mn, Fe and Co didn't settle, and so got no values. On PBEsol's, the fluoride MnF₂'s gap is 2 to 4 eV too narrow. Quantum ESPRESSO gives the bands and U. TRIQS gives the orbitals and lattice sums, and w2dynamics the Monte Carlo, which TRIQS repeats. Our own scripts run the loop, fit the self-energy, and derive gaps, masses and γ."}, "notes": ["Its times may leave out other runs that it had begun."], "structure": {"origin_choice": 2, "cell": {"a": 10.629}, "sites": [["Sn", "16c", 0, 0, 0], ["Ta", "16d", 0.5, 0.5, 0.5], ["O", "8a", 0.125, 0.125, 0.125], ["O", "48f", 0.4377, 0.125, 0.125]], "relaxed_in": "r²SCAN", "starting_structure": "a calculated one from the Materials Project"}, "notes_on_the_results": {"notes": ["In PBEsol without spin, the d shell of Ta has under 0.25 states in the nearest 1.5 eV of the filled bands or of the empty ones. That is this method's cut-off, so it finds no open shell to correlate."]}, "run_times": {"this_calculation": ["Quantum ESPRESSO, PBEsol ground state with its orbital projections (22 atoms): 46 s on 16 vCPUs (AMD EPYC)."]}}